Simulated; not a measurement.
{"series": "Al(iPr-amd)(C2H5)* → Al(iPr-amd)* + C2H5* (iPr-amd is N,N'-diisopropylacetamidinate, C8H17N2), on the clean faces of conductors", "what_changes": "the face", "about": "These values are gathered from the members' own records, and the series may have further members that aren't given here. A pair of members is compared in the methods that have both. The methods disagree on it if two put it in opposite orders, each by more than any stated margin, and it's otherwise too close to tell if one is within that margin. Signs are counted likewise. A percentage is null where the mean size is within the margin. Agreement between methods doesn't show that they're right.", "quantities": [{"quantity": "the reaction's energy, in eV", "methods_and_checks": ["Plane-wave PAW DFT. rev-vdW-DF2 made the structures and vibrations, from starts that learned potentials proposed, and r²SCAN+rVV10, optB88-vdW and RPBE are single points on those structures. optB88-vdW is close kin to rev-vdW-DF2, so their agreement shows little, and RPBE has no dispersion, so it binds large fragments too weakly. A star marks what is adsorbed. Each fragment is alone in its cell on a clean face, where a film that grows is crowded and rough. Energies are electronic, with no zero-point energy unless they say so. Against 9 binding energies of H, O and small molecules on Ru, Rh and Ir, derived from measurements, the mean absolute error was 0.33 eV (29% of the mean size) in rev-vdW-DF2, 0.49 (43%) in r²SCAN+rVV10, 0.33 (29%) in optB88-vdW and 0.29 (25%) in RPBE. In rev-vdW-DF2, all of them were too strong. RPBE's error is mostly that of NH₃ and two alkanes, which it binds too weakly or not at all. In rev-vdW-DF2, 7 differences between them of over 0.2 eV (0.61 on average) were 25% off, and 100% had the right sign. So rev-vdW-DF2 missed our pass mark (0.2 eV and 25%, with differences under 50% off and 85% right in sign). Trends between faces are barely tested. No measured case had a halogen, a precursor or a large ligand, or was on Mo or a compound. In all 26 whole reactions that were checked against tabulated enthalpies (of metal halides, carbonyls and RuO₄), all four methods put the way from the gaseous precursor to the film too far uphill, by a mean 1.6 to 1.9 eV a molecule (47% to 57% of the mean size). Their spread doesn't show this error, and how it's shared among the steps is unknown."], "members": [{"member": "CoAl(110)", "rev-vdW-DF2": -0.42, "r²SCAN+rVV10": -0.64, "optB88-vdW": -0.25, "RPBE": -0.67}, {"member": "NiAl(100)", "r²SCAN+rVV10": -0.06, "optB88-vdW": -0.01, "RPBE": -0.01}, {"member": "NiAl(110)", "rev-vdW-DF2": 0.38, "r²SCAN+rVV10": 0.38, "optB88-vdW": 0.41, "RPBE": -0.15}, {"member": "Ni₂Al₃(10-11)", "rev-vdW-DF2": 0.26, "r²SCAN+rVV10": 0.37, "optB88-vdW": 0.29, "RPBE": 0.24}, {"member": "η₂-CuAl(001)", "rev-vdW-DF2": 0.62, "r²SCAN+rVV10": 0.79, "optB88-vdW": 0.67, "RPBE": 0.13}, {"member": "θ-CuAl₂(001)", "rev-vdW-DF2": 0.26, "r²SCAN+rVV10": 0.15, "optB88-vdW": 0.36, "RPBE": 0.23}, {"member": "θ-CuAl₂(101)", "rev-vdW-DF2": 0.31, "r²SCAN+rVV10": 0.36, "optB88-vdW": 0.38, "RPBE": -0.23}]}, {"quantity": "the barrier, as the rise from the reactants to the highest of them, the top and the products, in eV"}]}